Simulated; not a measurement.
{"formula": "Sr0.25Ba0.75NbO3", "space_group": "Pm-3m", "property": "random alloy", "of": {"alloy": "Sr1-xBaxNbO3", "x": 0.75}, "method": {"name": "r²SCAN on a special quasirandom cell of 80 atoms, at 0 K and without the entropy of mixing", "program": "The DFT code, and icet 4.0 for the arrangement", "known_error": "We have no test on such alloys, and in our tests on eight alloys of two metals, the mixing energy missed the measured or fitted one by 17 meV per atom on average, and by 48 in Cu–Au."}, "notes": ["In our tests two codes' mixing energies differed by up to 1.3 meV per atom, which here would be 0.03 eV in the interaction parameter.", "Neither end member was found to have moments, and the cell was calculated without spin.", "The cell holds only 4 Sr atoms, so it is a rough stand-in for a random alloy.", "The distances are means over each shared site's 12 nearest atoms.", "The formation energy is relative to bcc Ba, fcc Sr (ferromagnetic in r²SCAN, unlike the real metal; the moments lower that metal by about 8 meV per Sr atom), bcc Nb and O₂ molecules."], "structure": {"cell": {"a": 4.084}, "sites": [[{"Sr": 0.25, "Ba": 0.75}, "1a", 0, 0, 0], ["Nb", "1b", 0.5, 0.5, 0.5], ["O", "3c", 0, 0.5, 0.5]], "relaxed_in": "r²SCAN", "starting_structure": "one between the relaxed SrNbO3 and BaNbO3, both begun in the structure of SrNbO3, which is a calculated one from the Materials Project"}, "values": {"mixing_energy_meV_per_atom": 0.7, "interaction_parameter_eV_per_shared_site": 0.019, "formation_energy_eV_per_atom": -3.109, "density_g_per_cm3": 6.48, "volume_Å3_per_atom": 13.63, "volume_above_vegards_law_percent": 0.0, "mean_nearest_neighbour_distances_Å": {"Sr–O": 2.86, "Ba–O": 2.9}}, "ground_state": {"method": "r²SCAN", "program": "dft", "energy_above_hull_meV_per_atom": 1}, "notes_on_the_results": {"notes": ["By a learned potential, SrNbO3 would distort in this structure and gain 4 meV per atom. Its energy and volume leave that out, while the alloy's cell was free to distort, so the mixing energy may be too low, and the departure from Vegard's law may be the distortion's.", "The mixing energy takes the end members on the cell's own k-points, and would be −0.8 meV per atom with them on their usual meshes. In our tests on small cells of metals, the k-points left errors of up to 4 meV per atom in the mixing energy.", "The structure is the supercell's average, in SrNbO3's symmetry, and the atoms lie up to 0.05 Å from its sites. A learned potential took the relaxation's first steps, and DFT finished it."]}, "run_times": {"this_property": ["r²SCAN single point, 12 runs: from 3 s (5 atoms, 250 k-points, light settings) to 10 s (10 atoms, 216 k-points, spin-polarised, light settings) on 4 vCPUs (AMD EPYC), summing to 62 s.", "r²SCAN relaxation (5 atoms, 9×9×9 k-mesh, 6 steps): 7 s on 4 vCPUs (AMD EPYC).", "r²SCAN single point with band energies (5 atoms, 686 k-points, bands at 140 k-points): 4 s on 4 vCPUs (AMD EPYC).", "The learned potential PET-MAD, first guess at the structure, which DFT may not use (5 atoms): 13 s on 4 vCPUs (AMD EPYC).", "r²SCAN single point, 11 runs: from 4 s (5 atoms, 256 k-points, light settings) to 11 s (10 atoms, 128 k-points, spin-polarised, light settings) on 4 vCPUs (AMD EPYC), summing to 74 s.", "r²SCAN single point (80 atoms, 108 k-points): 4.3 min on 16 vCPUs (AMD EPYC).", "r²SCAN relaxation (5 atoms, 9×9×9 k-mesh, 4 steps): 8 s on 4 vCPUs (AMD EPYC).", "r²SCAN relaxation (80 atoms, 60 k-points, 3 steps): 3.4 min on 16 vCPUs (AMD EPYC).", "r²SCAN single point with band energies (5 atoms, 686 k-points, bands at 140 k-points): 10 s on 4 vCPUs (AMD EPYC).", "The learned potential PET-MAD, relaxations of the shaken end members, with the choice of their supercell (80 atoms): 2.2 min on 4 vCPUs (AMD EPYC).", "icet and the learned potential PET-MAD, search for a special quasirandom structure, and its relaxation to start DFT from (80 atoms): 28 s on 4 vCPUs (AMD EPYC).", "Together these used 2.4 vCPU-hours.", "Its runs, timed or not, include those on its pure end members."]}}